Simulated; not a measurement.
{"formula": "GeSi", "space_group": "F-43m", "property": "a dopant's or impurity's charge states, levels and formation energy", "of": {"defect": "Li on Ge's site"}, "series": ["Guests on Ge's site in GeSi (F-43m)", "Li on Ge's site in different crystals"], "results": {"r²SCAN": {"method": {"name": "r²SCAN supercell at one k-point, searched from several starting structures in PBEsol, corrected for its size, and set against HSE06's band edges, with the energies of the states that are stable or nearly so from a larger supercell of 128 atoms at four k-points", "program": "VASP 6.6.1 for the supercells and the alignment of the band edges, and our DFT code for the host's permittivities, gap in HSE06 and competing phases, with our own scripts for the search, the relaxations and the size correction", "known_error": "As it's run here, against 16 measured levels of s and p elements on a site (12 in Si or Ge), this method was 0.09 eV off on average, or 7% of the gap (34% at worst), where guessing mid-gap is 31% off. That passed our mark. It gave no value for 2 more. The tests of the method as it's run here weren't blind: the calculation, and our rules for which values count, were refined after results on those cases had been seen, though nothing was fitted to them. Formation energies were checked only for 8 interstitial 3d metals in Si, and were 0.43 eV (16%) from measured ones on average, and mostly too low.", "formation_energies": "They are VASP's, all raised by 0.04 eV, which is our DFT code's difference from it on single points at a charge of −1, each with its own elements. That is because VASP's PAW files here are lighter."}, "values": {"host_band_gap_in_HSE06_eV": 1.09, "stable_charges": [0, -1, -2], "further_charges_may_be_stable": true, "transition_levels": [{"charges": "0/-1", "above_valence_band_eV": null, "below_conduction_band_eV": null}, {"charges": "-1/-2", "above_valence_band_eV": 0.85, "below_conduction_band_eV": 0.25}], "formation_energy_with_fermi_level_at_valence_band_top_eV": {"0": 3.79, "-1": 4.12, "-2": 4.96, "-3": 6.11}, "formation_energy_with_fermi_level_in_mid_gap_eV": 3.57, "growth_for_these_energies": {"favours_the_defect": "most", "chemical_potentials_from_elements_at_0_K_eV": {"Li": -0.6, "Ge": 0.0}, "in_equilibrium_with": ["the phases into which the crystal would decompose, in its place", "elemental Ge", "solid LiGe from the Materials Project"]}, "unpaired_electrons": {"0": 1, "-1": 0, "-2": 1}}, "bader_charges": {"method": "Bader's partition of r²SCAN's density in our DFT code, on VASP's structures and spins, in units of e. They are usually much smaller than formal charges.", "by_the_cell's_charge": {"0": {"guest": 0.86, "atom_that_it_replaces": -0.34, "nearest_neighbours": [{"element": "Ge", "count": 3, "mean_charge": -0.42, "in_the_perfect_crystal": -0.34}, {"element": "Si", "count": 7, "mean_charge": 0.14, "in_the_perfect_crystal": 0.34}]}, "−1": {"guest": 0.86, "atom_that_it_replaces": -0.34, "nearest_neighbours": [{"element": "Ge", "count": 3, "mean_charge": -0.43, "in_the_perfect_crystal": -0.34}, {"element": "Si", "count": 7, "mean_charge": 0.12, "in_the_perfect_crystal": 0.34}]}, "−2": {"guest": 0.86, "atom_that_it_replaces": -0.34, "nearest_neighbours": [{"element": "Ge", "count": 3, "mean_charge": -0.45, "in_the_perfect_crystal": -0.34}, {"element": "Si", "count": 7, "mean_charge": 0.1, "in_the_perfect_crystal": 0.34}]}}}, "second_code": {"method": "Our DFT code repeated the stable states in r²SCAN as single points on VASP's structures and spins, with its own PAW files and its own energies of the elements. It then searched each for a lower electronic state, with the spin free and the atoms held. The structures, the band edges, any change in a larger supercell and any hydrogen-like estimate are taken from the first calculation, so those aren't checked.", "levels_above_valence_band": {"(−1/−2)": {"VASP_eV": 0.85, "dft_eV": 0.84, "difference_as_percent_of_the_gap": -0.9}}, "formation_energy_from_the_elements_in_mid_gap": {"VASP_eV": 2.92, "dft_eV": 2.97, "difference_as_percent": 1.4}, "search_by_charge": {"0": "It found no state more than 0.05 eV lower.", "−1": "It found no state more than 0.05 eV lower.", "−2": "It found no state more than 0.05 eV lower."}}, "g0w0": {"method": "Our DFT code ran G₀W₀ from r²SCAN, without spin–orbit coupling, on the host's own cell, with a k-mesh of 4×4×4, and on the defect's closed shells, with the supercell's 54 sites and one k-point. A closed shell's quasiparticle gives the level with the atoms held, and our own code corrects that for the cell's size, taking its charge as a point. VASP's energy of the relaxation that follows is added where an electron leaves, and subtracted where one arrives. A level that takes several electrons at once is the mean of its steps. These levels weren't converged in the cell's size or checked against measurements, and a d or f level can depend strongly on the functional from which G₀W₀ starts.", "host's_gap_eV": 1.18, "levels": {"(−1/−2)": {"r²SCAN's_level_as_percent_of_HSE06's_gap": 77, "G₀W₀'s_level_above_its_valence_band_eV": 0.98, "as_percent_of_its_gap": 83, "steps": [{"from_charge": -1, "to_charge": -2, "G₀W₀'s_level_with_the_atoms_held_eV": 1.21, "r²SCAN's_relaxation_energy_eV": 0.12, "change_in_a_larger_supercell_eV": -0.11}]}}}}, "HSE06": {"method": {"name": "HSE06 supercell at one k-point, with the atoms relaxed from where r²SCAN left them after a search in PBEsol, and corrected for its size, with r²SCAN's changes of energy in a larger supercell of 128 atoms at four k-points", "program": "Our DFT code, after the semilocal runs in VASP 6.6.1, with our own scripts for the search, the relaxations and the size correction", "known_error": "As it's run here, against 18 measured levels of s and p elements on a site (13 in Si or Ge), this method was 0.08 eV off on average, or 9% of the gap (36% at worst), and mostly too high, where guessing mid-gap is 32% off. That passed our mark. The tests of the method as it's run here weren't blind: the calculation, and our rules for which values count, were refined after results on those cases had been seen, though nothing was fitted to them."}, "values": {"host_band_gap_eV": 1.09, "stable_charges": [1, 0, -1, -2, -3], "transition_levels": [{"charges": "+1/0", "below_conduction_band_eV": 0.86, "doubt": "One of its states may have a widely spread carrier, so it is less sure"}, {"charges": "0/-1", "above_valence_band_eV": 0.49, "below_conduction_band_eV": 0.61, "doubt": "Its hole may be widely spread, which in so small a cell makes it too deep"}, {"charges": "-1/-2", "above_valence_band_eV": 0.77, "below_conduction_band_eV": 0.32}, {"charges": "-2/-3", "above_valence_band_eV": 1.04, "below_conduction_band_eV": 0.05}]}}, "DD-RSH-CAM": {"method": {"name": "DD-RSH-CAM supercell at one k-point, with the atoms relaxed from where r²SCAN left them after a search in PBEsol, and corrected for its size, with r²SCAN's changes of energy in a larger supercell of 128 atoms at four k-points", "program": "Our DFT code, after the semilocal runs in VASP 6.6.1, with our own scripts for the search, the relaxations and the size correction", "known_error": "As it's run here, against 16 measured levels of s and p elements on a site (13 in Si or Ge), this method was 0.10 eV off on average, or 10% of the gap (42% at worst), and mostly too high, where guessing mid-gap is 31% off. That passed our mark. It gave no value for 2 more. The tests of the method as it's run here weren't blind: the calculation, and our rules for which values count, were refined after results on those cases had been seen, though nothing was fitted to them."}, "values": {"host_band_gap_eV": 1.01, "stable_charges": [0, -1, -2], "further_charges_may_be_stable": true, "transition_levels": [{"charges": "0/-1", "above_valence_band_eV": 0.41, "below_conduction_band_eV": 0.6, "doubt": "Its hole may be widely spread, which in so small a cell makes it too deep"}, {"charges": "-1/-2", "above_valence_band_eV": 0.77, "below_conduction_band_eV": 0.24}]}}}, "formation_energy_from_the_elements_in_mid_gap": {"about": "The guest comes from its element at 0 K, and any atom that it replaces returns to its own, so no compound limits their chemical potentials. The Fermi level is in the middle of HSE06's gap, and each method has its own lowest charge there. The elements have r²SCAN's structures and magnetic orders in each method, but for weak moments and moves worth under 0.05 eV, and any change that r²SCAN found in a larger supercell is added in each. Unless it's noted otherwise, the r²SCAN and rev-vdW-DF2 values are VASP's, shifted by our DFT code's difference from it on single points in r²SCAN. The HSE06 value comes from the same code and supercells as its levels, with no dispersion forces. The rev-vdW-DF2 value comes from single points in VASP on r²SCAN's structures and spins, at each charge within 0.5 eV of the lowest in r²SCAN. HSE06's and rev-vdW-DF2's formation energies haven't been checked against measurements.", "r²SCAN": {"program": "VASP, shifted towards our DFT code", "charge": -1, "energy_eV": 2.97}, "HSE06": {"program": "our DFT code", "charge": -1, "energy_eV": 3.11, "by_charge_with_fermi_level_at_valence_band_top_eV": {"+1": 2.93, "0": 3.17, "−1": 3.66, "−2": 4.43, "−3": 5.47}}, "rev-vdW-DF2": {"program": "VASP, shifted towards our DFT code", "charge": -1, "energy_eV": 1.94}, "agreement": {"on_the_sign": "they agree", "spread_eV": 1.17, "spread_as_percent_of_the_mean_size": 44}}, "explaining_quantities": {"about": "These are for the first supercell, and the charges that came out stable, except those whose energy is only an estimate. Each functional relaxes from the last one's structure, and stops once it's predicted to gain under 8 meV more (16 in r²SCAN, after its first step), so distances may be a few hundredths of an Å off its own minimum, or still the last one's. One k-point can split bonds that should be equal, by as much as 6% for a soft centre in a narrow gap, and so a splitting of that size doesn't show a real distortion. A guest's move off its site may be false too. Orbitals are Kohn–Sham ones at the supercell's one k-point, which misses the band edges, and count from that functional's own valence-band top with no correction for the cell's charge, so they aren't transition levels. The nearest atoms needn't all be bonded.", "host_band_edges_on_r²SCAN's_structure_with_the_mean_potentials_aligned": {"r²SCAN": {"valence_band_top_eV": 0.0, "conduction_band_bottom_eV": 0.78}, "HSE06": {"valence_band_top_eV": -0.21, "conduction_band_bottom_eV": 0.89}}, "host_static_permittivity_in_r²SCAN_principal_values": [13.0, 13.0, 13.0], "r²SCAN": {"moments_and_shares": "within VASP's atomic spheres", "nearest_atoms_of_the_replaced_atom_Å": {"Si": [2.4, 2.4, 2.41, 2.4]}, "by_charge": {"0": {"nearest_atoms_Å": {"Ge": [2.5, 2.5, 2.53], "Si": [2.62, 2.63, 2.69, 2.69, 2.84, 2.85, 2.88]}, "guest_off_its_site_Å": 2.26, "largest_move_of_a_host_atom_Å": 2.03, "the_cell's_moment_μB": 1, "moment_on_the_guest_μB": 0.01, "highest_filled_orbital": {"eV": 0.02, "percent_on_the_guest": 1}, "lowest_empty_orbital": {"percent_on_the_guest": 1}}, "-1": {"nearest_atoms_Å": {"Ge": [2.51, 2.51, 2.55], "Si": [2.6, 2.68, 2.68, 2.69, 2.84, 2.84, 2.89]}, "guest_off_its_site_Å": 2.24, "largest_move_of_a_host_atom_Å": 1.96, "the_cell's_moment_μB": 0, "highest_filled_orbital": {"eV": 0.05, "percent_on_the_guest": 1}, "lowest_empty_orbital": {"eV": 0.57, "percent_on_the_guest": 0}}, "-2": {"nearest_atoms_Å": {"Ge": [2.52, 2.52, 2.56], "Si": [2.6, 2.67, 2.67, 2.72, 2.85, 2.85, 2.88]}, "guest_off_its_site_Å": 2.22, "largest_move_of_a_host_atom_Å": 1.91, "the_cell's_moment_μB": 1, "moment_on_the_guest_μB": 0.0, "highest_filled_orbital": {"eV": 0.35, "percent_on_the_guest": 0}, "lowest_empty_orbital": {"eV": 0.72, "percent_on_the_guest": 0}}}}, "HSE06": {"moments_and_shares": "Hirshfeld's and Voronoi's, in our DFT code", "nearest_atoms_of_the_replaced_atom_Å": {"Si": [2.4, 2.4, 2.41, 2.4]}, "by_charge": {"+1": {"nearest_atoms_Å": {"Ge": [2.49, 2.49, 2.52], "Si": [2.6, 2.63, 2.69, 2.7, 2.84, 2.84, 2.85]}, "guest_off_its_site_Å": 2.28, "largest_move_of_a_host_atom_Å": 2.08, "the_cell's_moment_μB": 0, "highest_filled_orbital": {"eV": -0.38, "percent_on_the_guest": 4}, "lowest_empty_orbital": {"eV": 0.66, "percent_on_the_guest": 1}}, "0": {"nearest_atoms_Å": {"Ge": [2.5, 2.5, 2.54], "Si": [2.61, 2.64, 2.68, 2.68, 2.84, 2.84, 2.87]}, "guest_off_its_site_Å": 2.26, "largest_move_of_a_host_atom_Å": 2.03, "the_cell's_moment_μB": 1, "moment_on_the_guest_μB": 0.01, "highest_filled_orbital": {"eV": 0.06, "percent_on_the_guest": 2}, "lowest_empty_orbital": {"eV": 0.64, "percent_on_the_guest": 1}}, "-1": {"nearest_atoms_Å": {"Ge": [2.52, 2.52, 2.55], "Si": [2.59, 2.67, 2.67, 2.68, 2.83, 2.84, 2.89]}, "guest_off_its_site_Å": 2.24, "largest_move_of_a_host_atom_Å": 1.97, "the_cell's_moment_μB": 0, "highest_filled_orbital": {"eV": 0.04, "percent_on_the_guest": 2}, "lowest_empty_orbital": {"eV": 0.85, "percent_on_the_guest": 1}}, "-2": {"nearest_atoms_Å": {"Ge": [2.52, 2.53, 2.56], "Si": [2.6, 2.66, 2.67, 2.72, 2.84, 2.85, 2.87]}, "guest_off_its_site_Å": 2.22, "largest_move_of_a_host_atom_Å": 1.91, "the_cell's_moment_μB": 1, "moment_on_the_guest_μB": 0.0, "highest_filled_orbital": {"eV": 0.32, "percent_on_the_guest": 0}, "lowest_empty_orbital": {"eV": 0.99, "percent_on_the_guest": 1}}, "-3": {"nearest_atoms_Å": {"Ge": [2.54, 2.54, 2.57], "Si": [2.6, 2.64, 2.65, 2.77, 2.86, 2.86, 2.86]}, "guest_off_its_site_Å": 2.19, "largest_move_of_a_host_atom_Å": 1.83, "the_cell's_moment_μB": 0, "highest_filled_orbital": {"eV": 0.4, "percent_on_the_guest": 1}, "lowest_empty_orbital": {"eV": 1.53, "percent_on_the_guest": 2}}}}, "DD-RSH-CAM": {"moments_and_shares": "Hirshfeld's and Voronoi's, in our DFT code", "nearest_atoms_of_the_replaced_atom_Å": {"Si": [2.4, 2.4, 2.41, 2.4]}, "by_charge": {"+1": {"is_settled": false, "nearest_atoms_Å": {"Ge": [2.5, 2.5, 2.53], "Si": [2.61, 2.63, 2.68, 2.69, 2.84, 2.84, 2.85]}, "guest_off_its_site_Å": 2.27, "largest_move_of_a_host_atom_Å": 2.07, "the_cell's_moment_μB": 0, "highest_filled_orbital": {"eV": -0.43, "percent_on_the_guest": 1}, "lowest_empty_orbital": {"eV": 0.56, "percent_on_the_guest": 1}}, "0": {"nearest_atoms_Å": {"Ge": [2.51, 2.51, 2.54], "Si": [2.6, 2.65, 2.67, 2.67, 2.83, 2.84, 2.87]}, "guest_off_its_site_Å": 2.25, "largest_move_of_a_host_atom_Å": 2.01, "the_cell's_moment_μB": 1, "moment_on_the_guest_μB": 0.01, "highest_filled_orbital": {"eV": -0.01, "percent_on_the_guest": 1}, "lowest_empty_orbital": {"eV": 0.55, "percent_on_the_guest": 1}}, "-1": {"nearest_atoms_Å": {"Ge": [2.52, 2.52, 2.56], "Si": [2.59, 2.66, 2.67, 2.69, 2.83, 2.83, 2.89]}, "guest_off_its_site_Å": 2.24, "largest_move_of_a_host_atom_Å": 1.96, "the_cell's_moment_μB": 0, "highest_filled_orbital": {"eV": -0.03, "percent_on_the_guest": 1}, "lowest_empty_orbital": {"eV": 0.83, "percent_on_the_guest": 0}}, "-2": {"nearest_atoms_Å": {"Ge": [2.53, 2.53, 2.57], "Si": [2.59, 2.65, 2.66, 2.73, 2.84, 2.84, 2.87]}, "guest_off_its_site_Å": 2.22, "largest_move_of_a_host_atom_Å": 1.9, "the_cell's_moment_μB": 1, "moment_on_the_guest_μB": 0.0, "highest_filled_orbital": {"eV": 0.32, "percent_on_the_guest": 0}, "lowest_empty_orbital": {"eV": 0.94, "percent_on_the_guest": 1}}}}}, "structure": {"host": {"relaxed_in": "r²SCAN", "relaxed_by": "our DFT code", "cell": {"a": 5.547}, "sites": [["Ge", "4a", 0, 0, 0], ["Si", "4c", 0.25, 0.25, 0.25]], "starting_structure": "a calculated one from the Materials Project"}, "defect_in_r²SCAN": {"supercell_vectors_Å": [[-8.32, 0.0, 8.32], [0.0, 8.32, 8.32], [-8.32, 8.32, 0.0]], "the_16_nearest_atoms_from_the_guest_by_charge_Å": {"0": [["Ge", -1.36, -1.49, 1.47], ["Ge", 1.47, -1.49, -1.37], ["Ge", 1.49, 1.4, 1.5], ["Si", -0.04, 2.62, -0.04], ["Si", -1.55, 1.46, -1.54], ["Si", -2.69, -0.04, -0.01], ["Si", -0.01, -0.03, -2.69], ["Si", 2.84, -0.08, 0.09], ["Si", 0.09, -0.08, 2.84], ["Si", 0.06, -2.87, 0.06], ["Ge", 1.44, 4.04, -1.31], ["Ge", -1.31, 4.04, 1.44], ["Ge", 1.45, 1.28, -4.08], ["Ge", -4.08, 1.28, 1.45], ["Ge", -4.11, -1.49, -1.31], ["Ge", -1.31, -1.49, -4.11]], "-1": [["Ge", 1.48, -1.5, -1.36], ["Ge", -1.36, -1.5, 1.48], ["Ge", 1.5, 1.42, 1.5], ["Si", -0.05, 2.6, -0.04], ["Si", -2.68, -0.05, -0.01], ["Si", -0.01, -0.05, -2.68], ["Si", -1.59, 1.48, -1.58], ["Si", 2.84, -0.09, 0.1], ["Si", 0.1, -0.09, 2.84], ["Si", 0.07, -2.89, 0.07], ["Ge", 1.43, 4.04, -1.31], ["Ge", -1.31, 4.04, 1.43], ["Ge", -4.07, 1.26, 1.45], ["Ge", 1.45, 1.26, -4.07], ["Ge", -4.11, -1.5, -1.3], ["Ge", -1.3, -1.5, -4.11]], "-2": [["Ge", 1.49, -1.5, -1.37], ["Ge", -1.37, -1.5, 1.49], ["Ge", 1.51, 1.41, 1.51], ["Si", -0.04, 2.6, -0.04], ["Si", -2.67, -0.03, -0.01], ["Si", -0.01, -0.03, -2.67], ["Si", -1.6, 1.51, -1.6], ["Si", 2.85, -0.09, 0.11], ["Si", 0.11, -0.09, 2.85], ["Si", 0.08, -2.88, 0.09], ["Ge", 1.44, 4.04, -1.3], ["Ge", -1.31, 4.04, 1.44], ["Ge", -4.08, 1.26, 1.46], ["Ge", 1.46, 1.26, -4.08], ["Ge", -4.1, -1.5, -1.29], ["Ge", -1.29, -1.5, -4.1]]}}}, "notes": {"on all the methods": ["Charges from +1 to −3 were calculated, in a supercell of 54 atoms whose images lie 11.8 Å apart. There, at one mean-value k-point, away from Γ, VASP relaxed 85 defect structures with PBEsol, and then, with r²SCAN, the best at each charge that the defect held. A relaxation stops, often at its first step in the second functional, once it is predicted to gain under 4 meV more in the first or 8 meV in the second (16 after its first step), and that gain is counted. One that runs out of steps may have up to 50 meV left. The size correction (after Kumagai and Oba) uses a static permittivity of 13.0. Of the structures in PBEsol, 52 began from random distortions, at charges of +1, 0, −1, −2 and −3. Where PBEsol left other forms near the best there, the lowest few were relaxed in r²SCAN too. Next, eight in PBEsol began from the best structure of a nearby charge, which led to a lower state at a charge of +1 and 0. Of the forms from PBEsol, the best with the guest on its site was also relaxed in r²SCAN, however high it lay, at +1, 0, −1, −2 and −3. That stage lowered the first supercell's own state by 0.45 eV at +1 and 0.32 eV at 0. Since the first supercell's size can decide between close structures, one more of them, at a charge of −2, was relaxed in r²SCAN in a larger one too. No clearly lower state came of that.", "At a charge of 0 and −1 the larger supercell changed the energy by far more than is usual, so the two cells may have relaxed to different structures, and the energies and levels there are less sure.", "Only the nearest neighbours are listed, so longer bonds may be left out.", "Every value leaves out spin–orbit coupling, which in r²SCAN narrows the host's gap by 0.06 eV (7%).", "The host was relaxed with its symmetry kept. On a coarser k-mesh that both codes took, VASP's gap with the supercell's PAW files differs from our DFT code's in HSE06 by +0.009 eV (+0.9%), and in DD-RSH-CAM by +0.058 eV (+5.8%). The conduction-band bottom is set by our DFT code's gap, so depths below it from VASP's cells would change by as much against VASP's own.", "DD-RSH-CAM's share of exact exchange comes from the electronic permittivity in r²SCAN, and wasn't made self-consistent. Fitted to the screening in the random-phase approximation on r²SCAN's bands, its inverse range is 1.22 Å⁻¹.", "The search can still miss a lower structure. In 91 settled defects of a random sample, twelve further random starting structures at each charge that they held lowered the least energy at some Fermi level by over 0.1 eV in 11, in r²SCAN's first supercell. The median of those falls was 0.4 eV (17% of the gap), and the largest 1.9 eV. Counting unstable charges too, 27 of 424 states fell by over 0.1 eV. This record's values include no such further random structures.", "At a charge of +1 and 0, the search's last stage replaced its earlier state, for a gain of under 0.5 eV. That earlier state could still be the lower in a larger supercell or a hybrid.", "To scale any error here, 0.1 eV is 9.1% of this crystal's gap in HSE06. The tests and other runs of ours that the methods' notes cite mostly used earlier builds of the programs."], "on r²SCAN": ["Aligned by the mean electrostatic potential, HSE06's valence-band top lies 0.21 eV below r²SCAN's, and its conduction-band bottom 0.11 eV above r²SCAN's, whose gap is 0.78 eV with the supercell's settings. Unless it is said below, a deep level stays put while those edges move, so its depth changes by that edge's shift.", "With r²SCAN, VASP also relaxed the states that are stable or nearly so in a larger supercell, of 128 atoms whose images lie 15.7 Å apart, and corrected them likewise. That changed their energies by +0.48 eV at 0, +0.52 eV at −1, +0.41 eV at −2 and +0.26 eV at −3. In that cell they and the perfect crystal were last relaxed with four k-points in place of one, which by itself changed their energies by up to 0.15 eV, except that a state with a trapped or a widely spread carrier kept one, and takes that change from a state without it. The results include those changes, while the structures and the relaxation that follows a capture are the first cell's. Any other charge takes the change of the nearest one that was repeated. Counting from the valence-band top, the first cell alone gave (0/−1) at 0.30 eV; (−1/−2) at 0.96 eV. Not all of that is settled. A still larger cell might move (−1/−2) and the formation energy by up to as much again, either way.", "At a charge of 0 the hole has a wide orbital made of the band's own states, so that hole's energy is counted from the valence-band top, and moves with it from r²SCAN to HSE06. It isn't clear whether one of its orbitals shifts with a band edge from r²SCAN to HSE06, which leaves its acceptor level (between 0.18 and 0.54 eV above the valence-band top) unsettled.", "At a charge of −2, with one unpaired electron and 50% of the atoms' spin on two Ge, it has 3 Ge at 2.52 to 2.56 Å and 7 Si at 2.60 to 2.88 Å, where Ge had 4 Si at 2.40 Å, and lies 2.2 Å off the site, and one Si atom has moved 1.9 Å towards the defect's site. At a charge of −1, it has 3 Ge at 2.51 to 2.55 Å and 7 Si at 2.60 to 2.89 Å, where Ge had 4 Si at 2.40 Å, and lies 2.2 Å off the site, and one Si atom has moved 2.0 Å towards the defect's site. At a charge of 0, with one unpaired electron and 52% of the atoms' spin on three Ge, it has 3 Ge at 2.50 to 2.53 Å and 7 Si at 2.62 to 2.88 Å, where Ge had 4 Si at 2.40 Å, and lies 2.3 Å off the site, and one Si atom has moved 2.0 Å towards the defect's site.", "These energies put the crystal 14 meV per atom above its competing phases of other formulas, which is within the functional's error, so it is taken as level with them, which narrows the chemical potentials' range or fixes them.", "The following capture's numbers are only for information, and aren't settled, since a carrier has a wide orbital, which so small a cell confines. At a charge of 0 the defect can capture an electron from the conduction-band bottom, which frees 0.76 eV. The atoms then move, by 2.5 amu^½ Å in mass-weighted distance, and give 0.15 eV to phonons, so the emission peaks at 0.61 eV. By the forces that set off that motion, the phonons' mean energy is 28 meV, and so the Huang–Rhys factor is 5.2. That makes the band 0.15 eV wide at half its height in the cold, and 0.21 eV at 300 K. The two states' parabolas cross 0.65 eV up, which is the classical barrier to capture without light. Any error in HSE06's gap passes into these energies.", "That near the conduction-band bottom, and at so high a charge, (−1/−2) may not lie in the gap at all, given the error of the correction for the cell's size.", "These further numbers aren't settled. A state at a charge of +1 isn't counted, since a carrier is too loosely held for this method to be trusted on its energy. If it is counted, then by r²SCAN's own states, at +1, 0, −1, −2 and −3, (+1/0) lies 0.03 eV above the valence-band top. A carrier in a wide orbital is counted from its band edge there, and moves with it from r²SCAN to HSE06. The energy of so spread a hole depends on the cell. At its one k-point, the perfect crystal's highest filled level lies 0.18 eV below the valence-band top.", "These numbers aren't settled, and are only for information. Counted from the valence-band top, the runs put the level (0/−1) at 0.33 eV.", "The chemical potentials rest on energies at 0 K in r²SCAN, by our DFT code, of the elements, the host and any competing phases, each relaxed within its symmetry and searched for lower magnetic states in small cells. Those phases were picked from lists of known and predicted crystals by earlier calculations and learned potentials' estimates, so one may have been missed. Unmeasured cells that seem to be only the host with a little of the guest weren't counted.", "At a charge of −2, −1 and 0 it has moved so far that it is really an interstitial beside a vacancy."], "on HSE06": ["Our DFT code then relaxed the perfect cell and five of the defect's structures in HSE06, on the same lattice. The perfect cell's atoms hardly moved. The valence-band top is the perfect cell's highest level, moved by HSE06's step from its k-point to the true top, and the gap of 1.1 eV is HSE06's by our DFT code.", "A carrier that is widely spread in r²SCAN isn't shown to be localised in the hybrid. In so small a cell such a hole's exchange with itself and the size correction tend to make its level too deep, and it may really be shallow.", "The study in r²SCAN doesn't give +1 as a stable charge. In the hybrid, our test of the orbitals doesn't show the last carriers there to be the band's own. They may still lie largely on the host's atoms, so that charge is less sure.", "At each structure's end our DFT code searched for a lower electronic state, with the net spin free. The atoms were held in that search, so it can miss a state that is lower only once they have moved. For the states that count it found none more than 0.03 eV lower.", "With r²SCAN, VASP also relaxed the states that are stable or nearly so in a larger supercell, of 128 atoms whose images lie 15.7 Å apart, and corrected them likewise. That changed their energies by +0.48 eV at 0, +0.52 eV at −1, +0.41 eV at −2 and +0.26 eV at −3. In that cell they and the perfect crystal were last relaxed with four k-points in place of one, which by itself changed their energies by up to 0.15 eV, except that a state with a trapped or a widely spread carrier kept one, and takes that change from a state without it. HSE06 wasn't run in that cell, and its energies at those charges are given the same changes. A still larger cell might move a level by up to as much again, either way. Any other charge takes the change of the nearest one that was repeated.", "As the Fermi level rises through the gap, the defect's charge goes from +1 to 0, then −1, then −2, then −3. (+1/0) lies 0.24 eV above the valence-band top and 0.86 eV below the conduction-band bottom. (0/−1) lies 0.49 eV above the valence-band top and 0.61 eV below the conduction-band bottom. (−1/−2) lies 0.77 eV above the valence-band top and 0.32 eV below the conduction-band bottom. (−2/−3) lies 1.04 eV above the valence-band top and 0.05 eV below the conduction-band bottom.", "Counting from the valence-band top, the study from r²SCAN's energies, in the same gap, has (0/−1) at 0.33 eV; (−1/−2) at 0.85 eV. Not all of that study's levels are settled.", "At a charge of −3, it has 3 Ge at 2.54 to 2.57 Å and 7 Si at 2.60 to 2.86 Å, where Ge had 4 Si at 2.40 Å, and lies 2.2 Å off the site, and one Si atom has moved 1.8 Å towards the defect's site. At a charge of −2, with one unpaired electron and 43% of the atoms' spin on two Ge, it has 3 Ge at 2.52 to 2.56 Å and 7 Si at 2.60 to 2.87 Å, where Ge had 4 Si at 2.40 Å, and lies 2.2 Å off the site, and one Si atom has moved 1.9 Å towards the defect's site. At a charge of −1, it has 3 Ge at 2.52 to 2.55 Å and 7 Si at 2.59 to 2.89 Å, where Ge had 4 Si at 2.40 Å, and lies 2.2 Å off the site, and one Si atom has moved 2.0 Å towards the defect's site. At a charge of 0, with one unpaired electron and 56% of the atoms' spin on three Ge and one Si, it has 3 Ge at 2.50 to 2.54 Å and 7 Si at 2.61 to 2.87 Å, where Ge had 4 Si at 2.40 Å, and lies 2.3 Å off the site, and one Si atom has moved 2.0 Å towards the defect's site. At a charge of +1, it has 3 Ge at 2.49 to 2.52 Å and 7 Si at 2.60 to 2.85 Å, where Ge had 4 Si at 2.40 Å, and lies 2.3 Å off the site, and one Si atom has moved 2.1 Å towards the defect's site.", "The defect's own relaxation in HSE06 gained 0.01 eV at +1, 0.01 eV at 0, 0.01 eV at −1, 0.01 eV at −2 and 0.02 eV at −3.", "The following capture's numbers are only for information, and aren't settled, since a carrier has a wide orbital, which so small a cell confines. At a charge of 0 the defect can capture an electron from the conduction-band bottom, which frees 0.61 eV. The atoms then move, by 2.7 amu^½ Å in mass-weighted distance, and give 0.18 eV to phonons, so the emission peaks at 0.43 eV. By the forces that set off that motion, the phonons' mean energy is 26 meV, and so the Huang–Rhys factor is 6.7. That makes the band 0.16 eV wide at half its height in the cold, and 0.23 eV at 300 K. The two states' parabolas cross 0.26 eV up, which is the classical barrier to capture without light. Any error in HSE06's gap passes into these energies.", "That near the conduction-band bottom, and at so high a charge, (−2/−3) may not lie in the gap at all, given the error of the correction for the cell's size.", "At a charge of −3, −2, −1, 0 and +1 it has moved so far that it is really an interstitial beside a vacancy."], "on DD-RSH-CAM": ["Our DFT code then relaxed the perfect cell and five of the defect's structures in DD-RSH-CAM, on the same lattice. The perfect cell's atoms hardly moved. The valence-band top is the perfect cell's highest level, moved by DD-RSH-CAM's step from its k-point to the true top, and the gap of 1.0 eV is DD-RSH-CAM's by our DFT code. DD-RSH-CAM's share of exact exchange falls from 100% at short range to 8% at long range, which is the inverse of the crystal's electronic permittivity, and is half way between at 0.4 Å.", "A carrier is widely spread in the hybrid. In so small a cell such a hole's exchange with itself and the size correction tend to make its level too deep, and it may really be shallow. The levels beside a charge of +1 aren't settled.", "A charge of +1 isn't counted, since its last carriers are probably the band's own, which only so small a cell holds near the defect.", "At each structure's end our DFT code searched for a lower electronic state, with the net spin free. The atoms were held in that search, so it can miss a state that is lower only once they have moved. For the states that count it found none more than 0.03 eV lower.", "With r²SCAN, VASP also relaxed the states that are stable or nearly so in a larger supercell, of 128 atoms whose images lie 15.7 Å apart, and corrected them likewise. That changed their energies by +0.48 eV at 0, +0.52 eV at −1, +0.41 eV at −2 and +0.26 eV at −3. In that cell they and the perfect crystal were last relaxed with four k-points in place of one, which by itself changed their energies by up to 0.15 eV, except that a state with a trapped or a widely spread carrier kept one, and takes that change from a state without it. DD-RSH-CAM wasn't run in that cell, and its energies at those charges are given the same changes. A still larger cell might move a level by up to as much again, either way. Any other charge takes the change of the nearest one that was repeated.", "As the Fermi level rises through the gap, the defect's charge seems to go from +1 to 0, then −1, then −2. (+1/0) isn't settled, and came out 0.17 eV above the valence-band top and 0.84 eV below the conduction-band bottom. (0/−1) lies 0.41 eV above the valence-band top and 0.60 eV below the conduction-band bottom. (−1/−2) lies 0.77 eV above the valence-band top and 0.24 eV below the conduction-band bottom.", "Counting from the valence-band top, the study from r²SCAN's energies, in HSE06's gap of 1.1 eV, has (0/−1) at 0.33 eV; (−1/−2) at 0.85 eV. That puts (0/−1) 0.76 eV and (−1/−2) 0.25 eV below HSE06's conduction-band bottom. Not all of that study's levels are settled.", "At a charge of −2, with one unpaired electron and 40% of the atoms' spin on two Ge, it has 3 Ge at 2.53 to 2.57 Å and 7 Si at 2.59 to 2.87 Å, where Ge had 4 Si at 2.40 Å, and lies 2.2 Å off the site, and one Si atom has moved 1.9 Å towards the defect's site. At a charge of −1, it has 3 Ge at 2.52 to 2.56 Å and 7 Si at 2.59 to 2.89 Å, where Ge had 4 Si at 2.40 Å, and lies 2.2 Å off the site, and one Si atom has moved 2.0 Å towards the defect's site. At a charge of 0, with one unpaired electron and 54% of the atoms' spin on three Ge and one Si, it has 3 Ge at 2.51 to 2.54 Å and 7 Si at 2.60 to 2.87 Å, where Ge had 4 Si at 2.40 Å, and lies 2.3 Å off the site, and one Si atom has moved 2.0 Å towards the defect's site. At a charge of +1, it has 3 Ge at 2.50 to 2.53 Å and 7 Si at 2.61 to 2.85 Å, where Ge had 4 Si at 2.40 Å, and lies 2.3 Å off the site, and one Si atom has moved 2.1 Å towards the defect's site.", "The defect's own relaxation in DD-RSH-CAM gained 0.01 eV at +1, 0.02 eV at 0, 0.02 eV at −1, 0.02 eV at −2 and 0.03 eV at −3. At a charge of +1 and 0 a carrier has a wide orbital, which in so small a cell gains up to 0.14 eV too much by exchange with itself, so it may be bound that much less.", "The following capture's numbers are only for information, and aren't settled, since a carrier has a wide orbital, which so small a cell confines. At a charge of 0 the defect can capture an electron from the conduction-band bottom, which frees 0.60 eV. The atoms then move, by 2.6 amu^½ Å in mass-weighted distance, and give 0.16 eV to phonons, so the emission peaks at 0.44 eV. By the forces that set off that motion, the phonons' mean energy is 25 meV, and so the Huang–Rhys factor is 6.4. That makes the band 0.15 eV wide at half its height in the cold, and 0.22 eV at 300 K. The two states' parabolas cross 0.31 eV up, which is the classical barrier to capture without light. Any error in DD-RSH-CAM's gap passes into these energies.", "That near the conduction-band bottom, and at so high a charge, (−1/−2) may not lie in the gap at all, given the error of the correction for the cell's size.", "At a charge of −2, −1, 0 and +1 it has moved so far that it is really an interstitial beside a vacancy."]}, "run_times": ["HSE06 single point, with a search for lower states, in our DFT code, 2 runs (54 atoms): 79 to 113 s each on 8 vCPUs (AMD EPYC, Intel Xeon).", "HSE06 relaxation, with a search for lower states, in our DFT code, 3 runs (54 atoms): 66 to 843 s each on 8 vCPUs (AMD EPYC, Intel Xeon).", "HSE06 band edges of the host in our DFT code (2 atoms): 5 s on 16 vCPUs (AMD EPYC).", "HSE06 relaxation, with a search for lower states, in our DFT code, 3 runs (54 atoms): 13 to 26 s each on one H200.", "DD-RSH-CAM single point, with a search for lower states, in our DFT code, 2 runs (54 atoms): 68 to 104 s each on 8 vCPUs (AMD EPYC).", "DD-RSH-CAM relaxation, with a search for lower states, in our DFT code, 3 runs (54 atoms): 64 to 391 s each on 8 vCPUs (AMD EPYC).", "DD-RSH-CAM band edges of the host in our DFT code (2 atoms): 7 s on 16 vCPUs (AMD EPYC).", "DD-RSH-CAM relaxation, with a search for lower states, in our DFT code, 3 runs (54 atoms): 18 to 30 s each on one H200.", "HSE06 single point of a reference in our DFT code, 2 runs (1 to 2 atoms): 7 to 16 s each on 8 vCPUs (AMD EPYC).", "r²SCAN single point, with a search for lower states, in our DFT code, 4 runs (54 atoms): 35 to 196 s each on 8 vCPUs (AMD EPYC, Intel Xeon).", "r²SCAN single point of a reference in our DFT code, 2 runs (1 to 2 atoms): 4 s each on 8 vCPUs (AMD EPYC).", "G₀W₀ of the host in our DFT code (2 atoms): 7 s on 16 vCPUs (AMD EPYC).", "G₀W₀ of a doped supercell in our DFT code (54 atoms): 75 s on 16 vCPUs (Intel Xeon)."]}